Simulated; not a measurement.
{"formula": "BaSmCuS3", "space_group": "Cmcm", "property": "refractive index and optical absorption", "method": {"name": "r²SCAN by independent particles, moved to HSE06's gap, without excitons, local fields, phonons or spin–orbit coupling", "program": "our DFT code"}, "notes": ["The 4f electrons of Sm are held in the core, so every transition from or to them is missing, and the real crystal can absorb light below these onsets.", "The onsets share the error of HSE06's gap. In our tests on 80 compounds of Cu or Ag, HSE06 missed the measured gap by 0.35 eV on average, and was usually too narrow.", "Coordinates of k are in the reciprocal axes of the conventional cell.", "The remaining notes are on the crystal's structure and ground state.", "Sm is calculated as trivalent, with its 4f electrons held in the core, so their moment and levels are left out. Its PAW file is pslibrary's, regenerated with an added f projector that was set by agreement with VASP.", "Sm's empty 4f level may really lie below the conduction band, and narrow the gap.", "r²SCAN puts Cu's and Ag's filled d levels too high, so such a compound's gap is typically 0.6 to 1.1 eV too narrow, and can close."], "caution": "The crystal's structure or ground state is in some doubt; see the notes after the results.", "structure": {"cell": {"a": 4.057, "b": 13.561, "c": 10.436}, "sites": [["Ba", "4c", 0, 0.2557, 0.25], ["Sm", "4a", 0, 0, 0], ["Cu", "4c", 0, 0.5317, 0.25], ["S", "4c", 0, 0.9331, 0.25], ["S", "8f", 0, 0.367, 0.5693]], "relaxed_in": "r²SCAN", "starting_structure": "a calculated one from the Open Quantum Materials Database"}, "values": {"refractive_index_at_long_wavelengths": 2.42, "electronic_permittivity": 5.87, "refractive_index_at_589_nm": 2.57, "refractive_index_at_589_nm_by_polarisation": {"along a": 2.61, "along b": 2.51, "along c": 2.6}, "birefringence_at_long_wavelengths": 0.089, "birefringence_at_589_nm": 0.101, "abbe_number": null, "onset_of_direct_absorption_at_1_per_μm_eV": 2.64, "onset_above_band_gap_eV": 0.58, "onset_of_direct_absorption_at_10_per_μm_eV": 3.81, "direct_absorption_at_589_nm_per_μm": 0, "efficiency_of_an_ideal_solar_cell_0.5_μm_thick_by_direct_absorption_percent": 7.3}, "ground_state": {"method": "r²SCAN", "program": "our DFT code", "energy_above_hull_meV_per_atom": 0, "magnetic_order_without_4f_moments": "none"}, "notes_on_the_results": {"notes": ["Every transition is moved up by 0.73 eV, which makes the least direct gap 2.29 eV, as in HSE06. The band gap in HSE06 is 2.06 eV, and without phonons nothing is absorbed between the two.", "The transition across r²SCAN's least direct gap, at the zone-boundary point k = (0, 1, 0), is forbidden or nearly so: its Kane energy 2|p|²/m is under 0.01 eV. The first transition at that point whose mean Kane energy is 1 eV or more lies 1.64 eV higher.", "Direct absorption that is under 1 per μm, but can still matter in a thick piece, begins at the least direct gap of 2.29 eV.", "Some polarisation reaches 1 per μm at 2.60 eV, and at 3.03 eV all of them do, a spread of 0.44 eV. By axis, it is first reached at 2.73 eV along a, 2.60 eV along b and 3.03 eV along c.", "Up to 9 eV, the mean ε₂, smoothed, has peaks of 10 at 4.5 eV, 7.5 at 6.7 eV and 7.7 at 8.2 eV.", "The mean index rises by 0.1543 from 656 to 486 nm, for an Abbe number of 10.2, which doesn't count, since the crystal absorbs at or near those wavelengths.", "Sunlight (AM1.5G) offers 13.2 mA/cm² above the band gap of 2.06 eV, of which a film 500 nm thick on a mirror, with no reflection at its front, absorbs 4.6 by direct transitions. With only the radiative loss of a perfect absorber with that gap, a film's efficiency would be 7.3%.", "The remaining notes are on the crystal's structure and ground state.", "Learned potentials relaxed some other structures of this formula and put them higher, and DFT didn't calculate them, so one may still be lower."], "on_the_method": {"known_error": "We have no test with 4f electrons held in the core, and in our tests on 54 other crystals with direct gaps over 1.2 eV, it missed the refractive index measured below the gap by 3% on average."}}, "run_times": {"this_property": ["Our DFT code, HSE06 single point with band energies (12 atoms, 81 k-points, bands at 5 k-points): 4.6 min on 16 vCPUs (AMD EPYC).", "Our DFT code, r²SCAN single point with independent-particle optics, 2 runs (12 atoms, 81 k-points): 16 s (1 k-point for the optics, 41 empty bands) and 5.8 min (74 empty bands) on 4 vCPUs (AMD EPYC).", "Together these used 98 vCPU-minutes."]}}